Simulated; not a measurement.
{"formula": "C5H6N4OS", "space_group": "C2/c", "property": "effective masses", "method": {"name": "r²SCAN+rVV10 without spin–orbit coupling or phonons, as the bare bands' conductivity masses, averaged over each edge's carriers at 300 K", "program": "The DFT code and BoltzTraP2 26.3.1"}, "notes": ["A carrier's mass is the harmonic mean over directions.", "The distance to the next band is the least at one k-point, among the states within 0.1 eV of the edge.", "A density-of-states mass gives the effective density of states at 300 K, and can lie under the conductivity mass where a band isn't parabolic.", "Coordinates of k are in the reciprocal axes of the conventional cell.", "The remaining notes are on the crystal's structure and ground state.", "In a crystal of molecules, the gap in r²SCAN+rVV10 was typically 35 to 45% narrower than by G₀W₀ in our tests."], "caution": "Some of these results are doubtful; see the notes after them.", "structure": {"cell": {"a": 15.091, "b": 7.566, "c": 12.199, "beta": 102.13}, "sites": [["C", "8f", 0.1142, 0.1306, 0.0442], ["C", "8f", 0.1347, 0.1738, 0.8549], ["C", "8f", 0.1806, 0.383, 0.39], ["C", "8f", 0.1953, 0.0347, 0.0571], ["C", "8f", 0.2401, 0.0137, 0.9683], ["H", "8f", 0.0312, 0.2786, 0.9186], ["H", "8f", 0.0439, 0.467, 0.132], ["H", "8f", 0.1014, 0.3996, 0.5803], ["H", "8f", 0.1053, 0.2372, 0.7756], ["H", "8f", 0.1282, 0.3076, 0.3356], ["H", "8f", 0.2377, 0.0567, 0.7283], ["O", "8f", 0.0574, 0.4069, 0.6305], ["N", "8f", 0.0897, 0.2, 0.9379], ["N", "8f", 0.1827, 0.418, 0.4971], ["N", "8f", 0.2097, 0.0822, 0.8648], ["N", "8f", 0.2479, 0.0502, 0.6466], ["S", "8f", 0.051, 0.1601, 0.1408]], "relaxed_in": "r²SCAN+rVV10", "starting_structure": "a measured one from the Crystallography Open Database"}, "values": {"electron_mass_mₑ": 2.6, "electron_masses_by_direction_mₑ": {"at 14° from [10−1]": 1.5, "at 20° from the normal to the ab plane": 3.5, "along b": 5.0}, "electron_density_of_states_mass_mₑ": 2.6, "effective_density_of_conduction_states_at_300_K_per_cm3": 1e+20, "conduction_bottom_at": "zone-boundary point k = (1, 0, 0)", "distance_to_the_next_conduction_band_eV": 0.03, "hole_mass_mₑ": 11, "hole_masses_by_direction_mₑ": {"normal to the bc plane": 7.5, "along c": 13, "along b": 15}, "hole_density_of_states_mass_mₑ": 6.9, "effective_density_of_valence_states_at_300_K_per_cm3": 4.5e+20, "valence_top_at": "Γ", "distance_to_the_next_valence_band_eV": 0.0}, "ground_state": {"method": "r²SCAN+rVV10", "program": "dft", "energy_above_hull_meV_per_atom": 126, "magnetic_order": "none"}, "notes_on_the_results": {"notes": ["The remaining notes are on the crystal's structure and ground state.", "Its volume ends 5% smaller than in the measured structure from which it began. The calculation leaves out thermal and zero-point expansion."], "on_the_method": {"known_error": "We have no test on crystals of molecules or on bands as narrow as its holes', whose masses depend strongly on the functional, and whose real carriers often hop as small polarons."}}, "run_times": {"this_property": ["r²SCAN+rVV10 single point with band energies, 5 runs (68 atoms, 18 k-points): from 20 s (bands at 33 k-points) to 82 s (bands at 320 k-points) on 16 vCPUs (Intel Xeon), summing to 4.5 min.", "BoltzTraP2, band interpolation and Boltzmann transport (68 atoms, 12 bands, 218 irreducible k-points): 7 s on 4 vCPUs (Intel Xeon).", "Together these used 72 vCPU-minutes."]}}